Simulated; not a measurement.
{"formula": "RbSrRhF6", "space_group": "Imma", "property": "spin–orbit splittings at the band edges", "method": {"name": "r²SCAN with spin–orbit coupling", "program": "dft", "known_error": "In our tests on 11 semiconductors with no atom heavier than tellurium, r²SCAN's split-off energies were typically 5% under the measured ones (in Carrier and Wei, arXiv:cond-mat/0403409), while its gaps are usually too narrow, and its spin splittings have had only one test against measurement (Sakano et al., arXiv:1205.3005)."}, "notes": ["The bands, and so the gap, were made self-consistent with spin–orbit coupling, with no atom moved.", "The crystal has an inversion, which with time reversal keeps every level twofold, so no band's spins are split.", "Coordinates of k are in the reciprocal axes of the conventional cell.", "The remaining notes are on the crystal's structure and ground state.", "In our tests on compounds of Rh, Ir, Pd, Pt or Au with oxygen or a halogen, the gap in r²SCAN was typically 30 to 50% narrower than HSE06's, which may itself be too wide."], "values": {"r²SCAN_gap_without_the_coupling_eV": 1.5, "r²SCAN_gap_with_the_coupling_eV": 1.46, "valence_top_at": "zone-boundary point k = (0, 0, 1)", "conduction_bottom_at": "Γ", "valence_split_off_energy_eV": 0.15, "valence_spin_splitting_meV": 0, "valence_spin_splitting_coefficient_α_eV_Å": 0, "conduction_spin_splitting_meV": 0, "conduction_spin_splitting_coefficient_α_eV_Å": 0}, "structure": {"cell": {"a": 7.366, "b": 8.04, "c": 10.269}, "sites": [["Rb", "4e", 0, 0.25, 0.5958], ["Sr", "4a", 0, 0, 0], ["Rh", "4c", 0.25, 0.25, 0.25], ["F", "4e", 0, 0.25, 0.1757], ["F", "4e", 0, 0.25, 0.8785], ["F", "16j", 0.2111, 0.0763, 0.3827]], "relaxed_in": "r²SCAN", "starting_structure": "a calculated one from the Alexandria database"}, "ground_state": {"method": "r²SCAN", "program": "dft", "energy_above_hull_meV_per_atom": 34, "magnetic_order": "none"}, "notes_on_the_results": {"notes": ["Without the coupling, the valence edge at the zone-boundary point k = (0, 0, 1) has three levels within 137 meV. With it, the second pair of levels there lies 101 meV lower than the first, and the third 225 meV lower. That fits one threefold level which the crystal field has split, with a split-off energy of 145 meV, though the levels' orbitals weren't examined.", "Without the coupling, the conduction edge isn't a threefold level that lies clear of the other bands, so it gets no split-off energy."]}, "run_times": {"this_property": ["r²SCAN+SOC single point with band energies (18 atoms, 3×3×3 k-mesh, with a search for the band edges over many further k-points): 10 s on 16 vCPUs (Intel Xeon)."]}}